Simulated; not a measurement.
{"step": "MoO2Cl2* → MoO2Cl* + Cl*", "covered_by": "Cl*, 6 in the cell, or 5.3 a nm²", "face": "Mo(110)", "about": "Part of a network of reactions for the thermal atomic layer deposition of Mo on itself. The slab was cut from the crystal at rev-vdW-DF2's lattice (a = 3.149 Å), and is 6.7 Å thick, with its lowest 50% of atoms held. In rev-vdW-DF2's tests of this slab with Cl, CO and an adatom, a finer k-mesh than the energies' moved an energy of adsorption by up to 0.03 eV (1.5%), a wider cell (where the site was the same) by 0.02 eV (0.8%), and more held layers by 0.02 eV (0.9%), where the percentages are of those energies' mean size. ", "method": "Plane-wave PAW DFT in our DFT code. rev-vdW-DF2 made the structures and vibrations, from starts that learned potentials proposed, and r²SCAN+rVV10, optB88-vdW and RPBE are single points on those structures. optB88-vdW is close kin to rev-vdW-DF2, so their agreement shows little. RPBE has no dispersion, so it binds large fragments too weakly, to the slab and to each other. A star marks what is adsorbed. Energies are electronic, with no zero-point energy unless they say so. PET-MAD ran with D3 dispersion. The slab is Mo64, with its lowest 32 atoms held, in a cell of 1.12 nm² by 25 Å, with a dipole correction. Its k-mesh is 2×2 shifted for structures and 3×3 for energies, which are extrapolated from a Gaussian smearing of 0.2 eV. Each energy had a search for lower electronic states. rev-vdW-DF2's also tested for a magnet, and the other methods have spin only where it found one. In a bond or a structure the slab's atoms are marked (s) and the layer's (l), and z is from the slab's highest atom under the layer alone. Atoms count as bonded within 1.22 times the sum of their covalent radii plus 0.1 Å, and hollows of different stacking aren't told apart. Wavenumbers are with the slab held still, so by the reduced mass the stretch of a bond to one of its atoms is too low, by up to about half where that atom is much the lighter. The layer is held still too, so the stretch of a heavy atom's bond to one of its light atoms can be several times too low. The layer's copies are spectators, and whatever the equation names is added to them. Every structure has that same count, which stay whole on the slab but are arranged anew, and its energy is taken against the layer alone, as its own search arranged it, which needn't be the lowest way. What is added can squeeze the spectators into the rest of a small cell, which can cost more than on a wide face at this coverage. Only a metal atom that is added, bare or in a complex, may bond to spectators, and not if one of its ligands is their like. Any other bond to one counts as another species, and so as another step. Whether such a layer would form, or last at a process's temperature, isn't tested here. Each reactant and product is at its lowest found, in a cell of its own with the whole layer. But MoO2Cl2* was sought by landing the free molecule, so a lower form may lie behind a barrier. A path may pass through such a form, and the values still count from the given one.", "the_layer_alone_in_rev-vdW-DF2": {"copies_by_their_bonds": {"Cl to 3 Mo": 6}}, "search": "The learned potential PET-MAD began 18 scans and 40 guesses with the bonds half made, tried tops in 64 further arrangements of the spectators, and refined the lowest. DFT tried 3 of its lowest paths, and a lower one may exist. Moves between sites, of the spectators too, are taken to be faster than the step.", "known_errors": ["Against 15 barriers of small molecules on Ru, Rh, Ir and NiAl, derived from measurements (three are those of functionals that match molecular beams, one of them RPBE), the mean absolute error was 0.41 eV (46% of the mean size) in rev-vdW-DF2, 0.50 (55%) in r²SCAN+rVV10, 0.35 (39%) in optB88-vdW and 0.16 (18%) in RPBE. On average rev-vdW-DF2 put the 7 from the gas 0.56 eV (77%) too low, the 5 splittings on the surface 0.29 eV (31%) too low and the 3 recombinations 0.28 eV (22%) too high. In rev-vdW-DF2, 29 differences between them of over 0.2 eV (0.87 on average) were 58% off, and 86% had the right sign. So rev-vdW-DF2 missed our pass mark (0.2 eV and 25%, with differences under 50% off and 85% right in sign). RPBE met it. Trends between faces are barely tested. No measured case had a halogen, a precursor or a large ligand, or was on Mo or a silicide.", "In all 26 whole reactions that were checked against tabulated enthalpies (of metal halides, carbonyls and RuO₄), all four methods put the way from the gaseous precursor to the film too far uphill, by a mean 1.6 to 1.9 eV a molecule (47% to 57% of the mean size). Their spread doesn't show this error, and how it's shared among the steps is unknown.", "That check is of clean faces. Among spectators only two values were checked, water's binding among O on Ru and CO's barrier to burning among O on Rh (with 0.44 of a layer, against the measured 0.5), and the mean absolute error was 0.18 eV (20% of the mean size) in rev-vdW-DF2, 0.33 (37%) in r²SCAN+rVV10, 0.18 (21%) in optB88-vdW and 0.27 (30%) in RPBE. These are too few for a pass.", "A lower arrangement may exist. A fragment that is no step's reactant has seldom had such a start.", "Of 161 random states and tops on covered faces, a search twice as long from another seed found one lower by over 0.1 eV for 29 (18%), by 1.12 eV at most, and only a higher one for 25. It found one for 1 of the 2 that had none.", "In 14 random cases with no spin in the narrower cells, VASP's r²SCAN+rVV10 gave the saddles' heights over their two ends within 0.008 eV of this program's on average (1.0% of their mean size), and 0.04 eV at worst."], "outcome": "The top is a saddle that was converged on DFT's forces, with a negative curvature along its mode. DFT relaxations from its two sides gave the structures before and after it. Those could stop at 0.05 eV/Å, so either may be a shelf and no true minimum.", "top_above_the_reactants_eV": {"covered": {"rev-vdW-DF2": 0.2, "r²SCAN+rVV10": 0.19, "optB88-vdW": 0.21, "RPBE": 0.2, "range": "0.02 eV, 10% of their mean size (0.02 eV without RPBE)"}}, "top_above_the_free_molecule_eV": {"covered": {"rev-vdW-DF2": -3.43, "r²SCAN+rVV10": -3.94, "optB88-vdW": -3.41, "RPBE": -1.16, "range": "2.78 eV, 93% of their mean size (0.53 eV without RPBE)", "signs": "agree"}, "clean": {"rev-vdW-DF2": -4.68, "r²SCAN+rVV10": -5.19, "optB88-vdW": -4.69, "RPBE": -2.68}}, "entrance": "PET-MAD pressed the molecule through the layer onto the slab and lifted it off in several ways, and DFT relaxed only the highest point of the lowest one or two, with the height of its centre held and springs that keep its bonds from stretching far, which can raise it. A point whose layer then moved by over 0.8 Å is passed over, so the easiest way in may be lower. It lay 3.7 Å from the slab, and at -0.34 eV against the free molecule in rev-vdW-DF2. So no clear barrier over the gas was seen, but the potential may hide one further in.", "rates": {"about": "By transition-state theory, at kT/h over the highest in free energy of the top and the two sides, with no tunnelling, diffusion or count of equivalent paths. Where two fragments meet, a constant is per site, and is to be multiplied by both coverages. The adsorbate's atoms vibrate harmonically on a rigid slab, with imaginary modes and those under 50 cm⁻¹ raised to that, which understates the entropy of what is loosely bound. They leave out the layer's own vibrations and the entropy of its arrangements. The products apart have no energy here, so no rise to them is counted.", "°C": [200, 300, 400], "forward": {"rev-vdW-DF2_zero_point_change_to_the_top_eV": -0.01, "rev-vdW-DF2_prefactor_over_the_top_at_300_°C_per_s": "6.1e+12", "log10_rate_constant_per_s": {"rev-vdW-DF2": [10.8, 11.1, 11.4], "r²SCAN+rVV10": [10.9, 11.2, 11.5], "optB88-vdW": [10.7, 11.1, 11.3], "RPBE": [10.8, 11.2, 11.4], "range": [0.2, 0.1, 0.2], "range_without_RPBE": [0.2, 0.1, 0.2]}}, "from_the_gas": {"about": "Of an ideal gas that is trapped at every collision, and then either leaves or takes this step, on 15 sites a nm². It assumes a free way to where the path begins, which may be a ready hole in the layer, so the real chance may be orders of magnitude lower.", "collisions_per_site_and_s_at_10_Pa": [5700.0, 5200.0, 4800.0], "log10_chance_per_collision_if_the_way_in_is_free": {"rev-vdW-DF2": [0.0, 0.0, 0.0], "r²SCAN+rVV10": [0.0, 0.0, 0.0], "optB88-vdW": [0.0, 0.0, 0.0], "RPBE": [0.0, 0.0, 0.0], "range": [0.0, 0.0, 0.0], "range_without_RPBE": [0.0, 0.0, 0.0]}}}, "in_rev-vdW-DF2": {"apart": {"MoO2Cl2*": "Mo to 4 Mo; Cl to 1 Mo; O to 3 Mo (×2)", "Cl*": "Cl to 3 Mo"}, "along_the_path": {"before": {"eV_against_the_top_on_the_structures_mesh": -0.19, "parting_Mo1–Cl2_Å": 2.43, "bonded": "Mo to 4 Mo; Cl to 1 Mo; O to 3 Mo (×2)"}, "top": {"eV_against_the_top_on_the_structures_mesh": 0.0, "parting_Mo1–Cl2_Å": 3.01, "bonded": "Mo to 4 Mo; Cl to 2 Mo; O to 3 Mo (×2)"}, "after": {"eV_against_the_top_on_the_structures_mesh": -0.14, "parting_Mo1–Cl2_Å": 3.82, "bonded": "Mo to 4 Mo; Cl to 3 Mo; O to 3 Mo (×2)"}}, "at_the_top": {"bonds_to_the_slab_Å": {"Mo1–Mo(s)": [2.49, 2.63, 2.82, 3.0], "Cl2–Mo(s)": [2.48, 2.64], "O4–Mo(s)": [2.08, 2.13, 2.2], "O5–Mo(s)": [2.06, 2.1, 2.38]}, "own_bonds_Å": {"Mo1–Cl3": 2.29, "Mo1–O4": 2.08, "Mo1–O5": 2.05}, "bader_charge_e": -2.18, "bader_charges_e": {"Mo1": 1.07, "Cl2": -0.56, "Cl3": -0.53, "O4": -1.09, "O5": -1.06}, "work_function_eV": {"the_layer_alone": 4.61, "with_it": 5.03}, "wavenumbers_cm-1": "37i 50 65 92 125 146 198 245 325 362 370 389 410 490 527", "to_the_nearest_spectators_Å": ["O5–Cl(l) 3.03", "O4–Cl(l) 3.17", "Cl2–Cl(l) 3.20"], "structure_Å": "Mo1 0.00 0.00 1.85; Cl2 -2.83 0.99 2.19; Cl3 -0.19 -1.47 3.59; O4 -0.19 1.97 1.22; O5 1.97 0.24 1.35; Mo(s) 1.95 -1.41 0.05; Mo(s) 1.07 1.21 -0.23; Mo(s) -0.72 -1.38 -0.09; Mo(s) -1.73 1.20 -0.03; Mo(s) -4.36 1.14 0.05; Mo(s) 0.13 3.71 -0.09; Mo(s) 3.67 1.19 -0.03; Cl(l) 3.26 -2.45 1.90; Cl(l) 1.47 4.61 1.86; Cl(l) -5.95 0.37 1.88"}}, "doubts": ["Some of these results are doubtful; see the notes after them."], "notes_on_the_results": {"doubts": ["In rev-vdW-DF2 1 of 6 starts of MoO2Cl2* didn't stay as they were. The lowest of those became MoO2Cl* + Cl*, 0.06 eV below the given state, which may be short-lived.", "On PET-MAD 9 of 56 starts of MoO2Cl2* broke up, so it may split where it reaches the slab, as most of those starts put it in a ready hole in the layer. Its state is only the lowest that stayed whole.", "On PET-MAD 51 of 64 starts of MoO2Cl2* on the clean face broke up, so it may split as it lands. Its state is only the lowest that stayed whole."]}, "run_times": ["a search for a fragment's layers with the learned potential PET-MAD (80 atoms): 1,005 s on 16 vCPUs (AMD EPYC).", "anneals by molecular dynamics, and relaxations with a learned potential, and not DFT (70 atoms): 75 s on one shared H100.", "relaxations with a learned potential, and not DFT (70 atoms): 1 s on one shared H100.", "rev-vdW-DF2 relaxation of a slab in our DFT code, 5 runs (70 atoms): 36 to 68 s each on 16 vCPUs (AMD EPYC).", "rev-vdW-DF2 single point on a slab in our DFT code, with a search for lower electronic states, 4 runs (70 to 75 atoms): 19 to 515 s each on 16 vCPUs (AMD EPYC).", "a search for a fragment's poses with the learned potential PET-MAD (69 atoms): 303 s on 16 vCPUs (AMD EPYC).", "a search for a step's saddles with the learned potential PET-MAD, 3 runs (69 to 75 atoms): 402 to 1,019 s each on 16 vCPUs (AMD EPYC).", "a search for a fragment's poses among spectators with the learned potential PET-MAD (75 atoms): 430 s on 16 vCPUs (AMD EPYC).", "rev-vdW-DF2 search for a saddle and its ends in our DFT code, with the learned potential PET-MAD choosing the steps (75 atoms): 1,801 s on 16 vCPUs (AMD EPYC).", "r²SCAN+rVV10 single point on a slab in our DFT code, with a search for lower electronic states, 2 runs (70 to 75 atoms): 121 to 218 s each on 16 vCPUs (AMD EPYC).", "optB88-vdW single point on a slab in our DFT code, with a search for lower electronic states, 2 runs (70 to 75 atoms): 42 to 104 s each on 16 vCPUs (AMD EPYC).", "RPBE single point on a slab in our DFT code, with a search for lower electronic states, 2 runs (70 to 75 atoms): 31 to 66 s each on 16 vCPUs (AMD EPYC).", "rev-vdW-DF2 force constants of an adsorbate by finite differences in our DFT code (75 atoms): 632 s on 16 vCPUs (AMD EPYC)."]}